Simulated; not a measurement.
{"formula": "Cs2PaTe3O12", "space_group": "R-3m", "property": "electric field gradients and quadrupole couplings", "method": {"name": "r²SCAN", "program": "dft", "known_error": "In our tests on 74 crystals, 83 quadrupole couplings of various elements lay typically 10% from the measured ones, and within 25% four times in five, though small ones can be far off."}, "notes": ["The gradients are for atoms at rest. Vzz is the tensor's principal value of largest size. A coupling is the size of eQVzz/h, for the isotope's tabulated quadrupole moment Q (Stone, IAEA, INDC(NDS)-0833, 2021). A site's number counts its element's sites in the structure's order.", "Spin–orbit coupling is left out, which can move the gradients at and beside Pa and Te. In our tests it moved some heavy elements' by next to nothing, and Bi's in Bi₂Se₃ by over half.", "The remaining notes are on the crystal's structure and ground state.", "Few compounds of Pa have been made, so a missing competing phase is likelier than usual."], "caution": "Some of these results are doubtful; see the notes after them.", "structure": {"cell": {"a": 7.38, "c": 19.116}, "sites": [["Cs", "6c", 0, 0, 0.3817], ["Pa", "3a", 0, 0, 0], ["Te", "9d", 0.5, 0, 0.5], ["O", "18h", 0.1295, 0.8705, 0.1833], ["O", "18h", 0.1366, 0.8634, 0.9328]], "relaxed_in": "r²SCAN", "starting_structure": "a calculated one from the Alexandria database"}, "values": {"sites": {"Cs": {"Vzz_1e21_V_per_m2": -2.06, "asymmetry": 0.0, "isotope": "133Cs", "quadrupole_coupling_size_MHz": 0.171, "highest_NQR_line_MHz": 0.037}, "Pa": {"Vzz_1e21_V_per_m2": null}, "Te": {"Vzz_1e21_V_per_m2": -10.4, "asymmetry": 0.61}, "O1": {"Vzz_1e21_V_per_m2": 15.8, "asymmetry": 0.4, "Vzz_axis": "at right angles to c", "isotope": "17O", "quadrupole_coupling_size_MHz": 9.8, "highest_NQR_line_MHz": 2.85}, "O2": {"Vzz_1e21_V_per_m2": 10.8, "asymmetry": 0.01, "Vzz_axis": "towards a neighbouring Te", "isotope": "17O", "quadrupole_coupling_size_MHz": 6.7, "highest_NQR_line_MHz": 2.01}}}, "ground_state": {"method": "r²SCAN", "program": "dft", "energy_above_hull_meV_per_atom": 13, "magnetic_order": "none"}, "notes_on_the_results": {"notes": ["In 10²¹ V/m², Vzz comes out as −37.3 (asymmetry 0.00) at Pa. That isn't given as a value, since the f shell may be partly filled, and this calculation can't be relied on for which of its orbitals are filled.", "By Löwdin's projections, O1's p orbital along the axis of Vzz holds 1.42 electrons, and the two across it 1.82 each on average; O2's p orbital along the axis of Vzz holds 1.45 electrons, and the two across it 1.73 each on average. These counts move charge from anions to cations, so they compare only between sites with like neighbours, and to about 0.03 electron. In our tests such counts followed large changes of a gradient, but not always those of about 10%.", "At Cs and Te, a coarser mesh of k-points may change the gradient by up to a quarter, or by 0.04 × 10²¹ V/m² where it is small.", "The remaining notes are on the crystal's structure and ground state.", "The ground state's Fermi level lies about 0.7 eV above a gap of about 1.8 eV, with 1 electron between them for every 18 atoms.", "By the formula's charges, its Te has a partly filled s shell, so in the real crystal those ions may split into two valences and open a gap. In our tests BaBiO₃, SrBiO₃ and BiO₂ were metals with one Bi site, but had gaps in lower forms with two."]}, "run_times": {"this_property": ["r²SCAN single point with electric field gradients, 2 runs (18 atoms): 8 s (9×9×9 k-mesh) and 13 s (7×7×7 k-mesh) on 16 vCPUs.", "r²SCAN single point (18 atoms, 7×7×7 k-mesh): 24 s on 16 vCPUs (Intel Xeon).", "Together these used 12 vCPU-minutes."]}}